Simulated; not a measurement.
{"formula": "HgCr2S4", "space_group": "Fd-3m", "property": "relaxed structure and ground state", "method": {"name": "vdW-DF3-opt2", "program": "VASP 6.6.1", "in_general": "The crystal is relaxed with density functional theory in VASP, a plane-wave PAW code, using vdW-DF3-opt2, a nonlocal van der Waals functional, with spin. DFT starts from a learned potential's guess (PET-MAD or PET-OMat) where that lies near the starting structure, and from the starting structure too where the guess goes far. A few collinear magnetic orders are tried wherever a moment survives, and the relaxation keeps the starting symmetry unless such an order lowers it. All this is at 0 K, for perfectly ordered crystals, without zero-point energy, spin–orbit coupling or a Hubbard U. VASP gives the energies, forces and stresses, and our own optimiser moves the atoms and the cell, with the stress corrected for the finite cutoff.", "caveats": ["This functional's exchange is a GGA's, which makes a magnetic insulator's gap far too narrow, or closes it. In our test rev-vdW-DF2 gave NiCl₂ 1.0 eV, where HSE06 gave 4.2.", "The ground state's runs didn't search the filling of the open d or f shell, so a state of lower energy, perhaps with a gap, may have been missed."]}, "notes": ["This functional's exchange is a GGA's, which makes a magnetic insulator's gap far too narrow, or closes it. In our test rev-vdW-DF2 gave NiCl₂ 1.0 eV, where HSE06 gave 4.2."], "caution": "Some of these results are doubtful; see the notes after them.", "values": {"volume_Å3_per_atom": 19.23, "density_g_per_cm3": 5.34, "formation_energy_eV_per_atom": -0.612, "band_gap_eV": 0.0, "magnetic_order": "ferromagnetic", "net_spin_moment_μB_per_formula_unit": 6.0, "largest_atomic_spin_moment_μB": 2.69}, "structure": {"origin_choice": 2, "cell": {"a": 10.25}, "sites": [["Hg", "8a", 0.125, 0.125, 0.125], ["Cr", "16d", 0.5, 0.5, 0.5], ["S", "32e", 0.2666, 0.2666, 0.2666]], "relaxed_in": "vdW-DF3-opt2", "starting_structure": "a calculated one from the Materials Project", "before_relaxation": {"space_group": "Fd-3m", "origin_choice": 2, "cell": {"a": 10.3}, "sites": [["Hg", "8a", 0.125, 0.125, 0.125], ["Cr", "16d", 0.5, 0.5, 0.5], ["S", "32e", 0.2659, 0.2659, 0.2659]]}}, "notes_on_the_results": {"notes": ["Relaxed HgCr₂S₄: space group Fd-3m, 14 atoms in the primitive cell, 19.23 Å³ per atom, 5.34 g/cm³", "Neighbours: Hg has 4 S at 2.51 Å [HgS₄ tetrahedron]. Cr has 6 S at 2.40 Å [CrS₆ octahedron, angles 82 to 98°]. S has 3 Cr at 2.40 Å and 1 Hg at 2.51 Å. The shortest Cr–Cr distance is 3.62 Å.", "Formation energy: −0.612 eV per atom, from bcc Hg (space group Im-3m; vdW-DF3-opt2 puts this form 17 meV per atom lower than α-Hg), antiferromagnetic bcc Cr (space group Im-3m) and orthorhombic S₈ (space group Fddd).", "Magnetism: undecided, since the lowest states are too close to rank with confidence. One has opposed spins and no net moment, and the results here are for another, which is ferromagnetic, with a net moment of 6.00 μB per formula unit (μ₀M = 0.519 T). The moments within atomic spheres, whose radii are about 0.4 of each atom's shortest bond and so grow with it, are Cr 2.69, S −0.05 μB.", "This is the lowest state found from five collinear starts. On the structure relaxed from parallel spins, rougher runs with fewer k-points give the states these energies in meV per Cr, by the share of Cr–Cr pairs that are opposed: parallel, 0; 1/3 at 3.62 Å and 2/3 at 6.28 Å, +5.8; 2/3 at 3.62 Å and 1/3 at 6.28 Å, +34; 2/3 at 3.62 Å and 2/3 at 6.28 Å, +46. With each relaxed and with the full k-points, the best other state lies 4.4 meV per Cr higher. The gap depends on the order: in vdW-DF3-opt2 and on the same k-points, the other state, with opposed spins and no net moment, has a gap of 0.64 eV. The list leaves out the state without moments, which lies at +1245.", "Band gap (vdW-DF3-opt2): none, as the valence and conduction bands overlap, by at least 0.25 eV. The density of states at the Fermi level, averaged over about 0.1 eV, is 0.04 per eV per atom. Its spin polarisation is 67%, in favour of the majority spin. It only just counts as a half-metal: the majority spin has a gap of 0.79 eV, with the Fermi level 0.11 eV above the gap's lower edge. But the average reaches an edge of that gap, so the polarisation isn't a half-metal's 100% in the other spin, and the crystal may only be near one."]}, "run_times": {"this_calculation": ["VASP, vdW-DF3-opt2 single point, 6 runs (14 atoms): from 39 s (16 k-points, spin-polarised, light settings) to 3.9 min (6×6×6 k-mesh, spin-polarised) on 16 vCPUs, summing to 12 min.", "VASP, vdW-DF3-opt2 single point, 3 runs (28 atoms, spin-polarised): from 4.4 min (54 k-points, light settings) to 7.0 min (108 k-points) on 32 vCPUs, summing to 16 min.", "The learned potential PET-OMat, finite-difference Hessian to precondition DFT's relaxation, 2 runs: 9 s (14 atoms) and 13 s (28 atoms) on 4 vCPUs (AMD EPYC).", "VASP, vdW-DF3-opt2 relaxation (14 atoms, 4×4×4 k-mesh, spin-polarised, 3 steps): 5.2 min on 16 vCPUs (AMD EPYC).", "VASP, vdW-DF3-opt2 relaxation (28 atoms, 36 k-points, spin-polarised, 5 steps): 18 min on 32 vCPUs (AMD EPYC).", "VASP, vdW-DF3-opt2 single point with band energies (14 atoms, 6×6×6 k-mesh, bands at 94 k-points, spin-polarised): 16 min on 16 vCPUs (Intel Xeon).", "Together these used 28 vCPU-hours."]}}